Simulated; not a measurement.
{"formula": "NpZrO3", "space_group": "Pmc2_1", "property": "Bader charges", "method": {"name": "r²SCAN+U (U = 1 eV on Np), with Bader's analysis of the density", "program": "our DFT code", "known_error": "In our tests on over 100 crystals, our DFT code's and VASP's mean charges of an element differed by 0.01 e in the median, and by about 0.3 e at most, in perchlorates, where our DFT code's match a calculation with all the electrons."}, "notes": ["Sites are numbered by element in the order of the structure's list, and are given only where an element's atoms differ by 0.05 e or more.", "A Bader charge is not an oxidation state: in a salt it's usually smaller, and in an alloy it also counts how the atoms share the space.", "Our own script averages the atoms' charges, and gives any maximum of the density on a bond between two like atoms of a non-metal or metalloid to those atoms.", "Electrons between the atoms, as in an electride, count as an atom's unless the density has a maximum there.", "The values leave out spin–orbit coupling.", "The remaining notes are on the crystal's structure and ground state.", "The ground state's moments on neptunium are the spins alone, without the orbital moments that spin–orbit coupling brings. The real moments on neptunium, and their order, may be quite different, and in many such metals they vanish.", "An order of f orbitals can distort a crystal far more here than it really does.", "r²SCAN+U can choose the wrong magnetic order, or give one to a crystal that really has none."], "caution": "The crystal's structure or ground state is in some doubt; see the notes after the results.", "values": {"mean_charges_e": {"Np": 1.97, "Zr": 2.2, "O": -1.39}, "charges_of_unlike_sites_e": {"Np1": 1.8, "Np2": 2.14}, "mean_basin_volumes_Å3": {"Np": 18.4, "Zr": 11.9, "O": 12.3}}, "structure": {"cell": {"a": 7.771, "b": 5.74, "c": 6.025}, "sites": [["Np", "2a", 0, 0.2024, 0], ["Np", "2b", 0.5, 0.2332, 0.1111], ["Zr", "4c", 0.225, 0.2675, 0.5527], ["O", "2a", 0, 0.4465, 0.6683], ["O", "2b", 0.5, 0.1635, 0.5118], ["O", "4c", 0.2172, 0.0516, 0.2454], ["O", "4c", 0.2966, 0.4288, 0.8738]], "relaxed_in": "r²SCAN+U (U = 1 eV on Np)", "starting_structure": "a calculated one from the Open Quantum Materials Database"}, "ground_state": {"method": "r²SCAN+U", "program": "our DFT code", "energy_above_hull_meV_per_atom": 83, "magnetic_order": "ferrimagnetic"}, "notes_on_the_results": {"notes": ["The remaining notes are on the crystal's structure and ground state.", "The crystal's relaxation moved far from the starting structure.", "The crystal's relaxation began in space group Pnma with 20 atoms in the primitive cell, and didn't keep that symmetry.", "Against the structure on which the magnetic orders were first compared, the lowest one's relaxation shifts atoms by up to 0.36 Å.", "The crystal comes out as a metal with its U, which suits insulators: a U favours moments, and an order of charges or orbitals that would open a gap can be missed."]}, "run_times": {"this_property": ["Our DFT code, r²SCAN+U single point with Bader charges (20 atoms, 320 k-points, spin-polarised): 6.5 min on 16 vCPUs (Intel Xeon)."]}}